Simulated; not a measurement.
{"formula": "Ge3Te4", "space_group": "C2/m", "property": "optical response and colour of a metal", "method": {"name": "r²SCAN+rVV10", "program": "dft", "known_error": "In our tests on 21 metals, its reflectance near 633 nm missed the measured one by 4 percentage points in the median, but by 19 to 28 in copper, TiN and AuAl₂, and in an earlier test by 38 in VN."}, "notes": ["The spectrum is that of independent particles, without local fields or spin–orbit coupling. The free electrons' damping isn't calculated, but taken as 0.1 eV. The transitions between bands are smeared by 0.1 eV, and their lifetimes, which would smooth peaks and dips, are left out.", "A reflectance is a flat surface's at normal incidence, and the colour is that of its mirror reflection in daylight. They and ε are means over polarisations. The film is free-standing and has that mean ε, and the sunlight is AM1.5G. The sphere is far smaller than the wavelength, and a value for a range is a mean over photon energy.", "The lowest plasmon is taken as the first energy at which ε₁ rises through zero with an ε₂ under 2, or under 5 if that zero is sharp. The strongest peak of energy loss can lie far higher. Over 8 eV ε₁ often grazes zero, so the plasmon can be many eV wide, and another zero could have counted. Its energy hasn't been tested against measurement."], "caution": "The crystal's structure or ground state is in some doubt; see the notes after the results.", "structure": {"cell": {"a": 15.542, "b": 3.969, "c": 7.055, "beta": 117.31}, "sites": [["Ge", "2a", 0, 0, 0], ["Ge", "4i", 0.2523, 0, 0.2259], ["Te", "4i", 0.1224, 0, 0.7858], ["Te", "4i", 0.3742, 0, 0.7051]], "relaxed_in": "r²SCAN+rVV10", "starting_structure": "a calculated one from the Alexandria database"}, "values": {"unscreened_plasma_energy_of_free_electrons_eV": 3.52, "least_unscreened_plasma_energy_over_polarisations_eV": 3.34, "polarisation_of_plasmon_and_onset": "in the direction in which the crystal conducts best", "lowest_plasmon_eV": 16.72, "interband_onset_eV": null, "reflectance_percent": {"450 nm": 59, "550 nm": 52, "633 nm": 48, "650 nm": 47}, "permittivity_at_633_nm": {"ε1": 17, "ε2": 19}, "interband_ε2": {"0.5 eV": 34, "0.75 eV": 26, "1 eV": 15, "1.25 eV": 15, "1.5 eV": 19, "2 eV": 21, "3 eV": 26, "5 eV": 8.4}, "colour_CIELAB": {"L*": 78, "a*": 0, "b*": -6, "C*": 6}, "sunlight_absorbed_by_an_opaque_piece_percent": 48, "daylight_through_a_10_nm_film_percent": 17, "width_of_hyperbolic_range_eV": 0.0, "absorption_of_a_small_sphere_in_water_um2_per_um3": {"400 to 700 nm": 8.1, "700 to 1350 nm": 4.8}, "mean_interband_ε2_from_800_to_2500_nm": 20}, "ground_state": {"method": "r²SCAN+rVV10", "program": "dft", "energy_above_hull_meV_per_atom": 65, "magnetic_order": "none"}, "notes_on_the_results": {"notes": ["The free electrons' plasma energy is 3.52 eV (3.7 at 3° from a, 3.5 along b and 3.3 nearly perpendicular to the ab plane). The plasmon is given for light polarised in the direction in which the crystal conducts best. That polarisation's ε₁ first rises through zero at 0.92 eV, but with an ε₂ of 20 that is too damped to count as a plasmon. The lowest zero that is sharp, or has little loss, is the plasmon at 16.72 eV.", "Up to 8 eV, the mean ε₂ of the transitions between bands has a local peak of 32 at 2.8 eV. For light polarised in the direction in which the crystal conducts best, the ε₂ of the transitions between bands is already over 1 at 0.3 eV, the lowest energy that is looked at, so no onset is given. A clear window, in which it stays under 1 just above the plasmon, is looked for only where the plasmon lies under 5 eV.", "At 633 nm, depending on the polarisation, the reflectance runs from 43 to 51%, a contrast of 7 points by the unrounded values.", "Between 0.5 and 5 eV, a small sphere of it in water absorbs with its most prominent peak at 0.96 eV, where its cross-section for each volume is 5.5 μm² per μm³ and ε is 0.80 + 14i for the polarisation that absorbs most. By 5 eV that cross-section has risen further, to 60. The sphere's plasmon needs ε₁ near −3.5 and a small ε₂.", "From 0.78 eV to 0.96 eV, ε₁ is negative for one polarisation and positive for another, and that is the widest of several such stretches. But to count as hyperbolic it has to be larger in size than ε₂ in both, and no such range is 0.05 eV wide. Within that stretch it comes nearest at 0.89 eV, where ε is −4.7 + 17i along b and 4.3 + 17i at 10° from c.", "The remaining notes are on the crystal's structure and ground state.", "Another structure of this formula, one from Alexandria in space group R-3m, whose strongest bonds, judged by their lengths, form layers, lies 36 meV per atom below the crystal."]}, "run_times": {"this_property": ["r²SCAN+rVV10 single point with independent-particle optics (7 atoms, 288 k-points, 144-point k-mesh for the optics, 108 bands, k·p interpolation between the k-points): 83 s on 4 vCPUs (AMD EPYC)."]}}